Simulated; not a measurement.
{"film": "Ni2Si", "face": "δ-Ni₂Si(100)", "precursor": "NiCl2", "co_reactants": ["SiH4", "H2"], "about": "A calculated cycle of thermal atomic layer deposition (ALD), in growth on one face of the film itself, so it says nothing of nucleation on another material. Its values are calculated, and use a measurement only where they say so. The precursor and the process may never have been tried, and volatility wasn't calculated. * marks an adsorbed species, (g) a gas and (s) a solid. Formulas show which atoms are joined, and no multiple bonds.", "caveat": "In rev-vdW-DF2's tests of this slab with Cl, CO and an adatom, a finer k-mesh than the energies' moved an energy of adsorption by up to 0.007 eV (0.5%), a wider cell (where the site was the same) by 0.009 eV (0.7%), and more held layers by 0.07 eV (5.0%), where the percentages are of those energies' mean size. The film is taken to be this form of the crystal, though it may grow in another, or be amorphous.", "series": ["Thermal ALD on δ-Ni₂Si(100) with SiH4 and then H2, in which the metal's precursor changes", "Thermal ALD on δ-Ni₂Si(100) from NiCl2, in which the co-reactant changes", "Thermal ALD from NiCl2 and SiH4 and then H2, in which the film or its face changes"], "conditions": "NiCl2 at 10 Pa for 2 s, then SiH4 at 100 Pa for 10 s, then H2 at 100 Pa for 10 s, each followed by 5 s in vacuum. Single NiCl2 units are in equilibrium with larger molecules, which are taken to land as such units with no barrier.", "method": {"slab": "The slab was cut from the crystal at rev-vdW-DF2's lattice (a = 5.016, b = 3.715, c = 7.040 Å), and is 6.9 Å thick, with its lowest 44% of atoms held and Ni outermost. In rev-vdW-DF2 it had the lowest surface energy, by only 1 to 3%, of 57 endings of 9 low-index faces that aren't polar, each in its smallest cell, at chemical potentials midway between those of the film's equilibria with its two neighbouring solids.", "dft": "Plane-wave PAW DFT in our DFT code. Each adsorbed fragment and each step was calculated alone on a slab about 11 to 14 Å wide. Learned potentials proposed poses and paths, and rev-vdW-DF2 gave the structures and the adsorbates' harmonic vibrations. r²SCAN+rVV10, optB88-vdW and RPBE are single points on those. optB88-vdW is close kin to rev-vdW-DF2, so their agreement shows little. RPBE has no dispersion, and can leave a molecule unbound on those structures, which acts as a false barrier to its landing, so its kinetics means little for bulky precursors.", "network": "The steps were listed by rule: the loss of each ligand, the scissions of small fragments, chosen transfers of H and of ligands, and the ways to volatile products. A step outside that list may be faster. A metal complex or silane that any of our cycles doses is taken only in the pose in which it lands, even where a step makes it on the face. Some have a form that is lower by 0.2 to about 2 eV, so such a step can be far too slow.", "rates": "Harmonic transition-state theory, on the adsorbates' own modes less a saddle's lowest, with those under 50 cm⁻¹ raised to that, and ideal gases with their full entropy. There's no tunnelling, and equivalent paths count once. Diffusion and a molecule's landing in its adsorbed state are assumed to have no barrier. An atom joins or leaves a solid, with no barrier, as a bare adatom. On a flat face a lone one usually lies well above the solid, so the last ligand may leave more easily at a real step or island. A metal atom can also do so with one of the face's O, as at a kink, and in a further run with one halogen. Either can give etching, which may or may not be real. Where DFT's layers of a compound film's own elements, or of Al or Zn, gather into islands, atoms also pass straight between those and the solids, which can speed etching as well as growth, though a step's values are a lone adatom's. Other atoms first have to leave theirs.", "simulation": "Our own mean-field rate equations, with 15 sites a nm² and nothing fitted to measurements, ran from the clean face for up to 100 cycles. Residues can go on building up for thousands, so even a growth that isn't marked as still changing may later fall, or stop. By-products never return, one with a metal, Si or B but no C or H leaves no faster than its vapour pressure in that functional allows (where it isn't also a reactant, and the calculated solids and 100 Pa of O2 can make it up; RPBE's is often many powers of ten above the others', and can give false etching), and the face keeps its structure. In a cycle, residues stay on top and block the face, and a solid that their chemical potentials favour is only noted. The precursor was also run by itself, on the steps that all its cycles on this face share, and once more with its metal's carbides, nitrides, oxides and phosphides free to grow and one atomic layer of the film within reach. Any carbon of its own can also become graphite, with no barrier, in a third such run, and in no other. In those three its own O, and its N except on a nitride, are crowded as its other fragments are. No other solid has a surface of its own, so the model can miss the growth of an oxide that ends a real window. The cycles ended sooner only where they repeated exactly, or were very slow to integrate. Any others are marked as still changing if their deposit varied by over 5% plus 0.005 atoms a nm² in the last 30, unless they swing. A swing's mean can depend on the time steps. The metal and each calculated compound of the film's two elements can grow, with no barrier to nucleation or to mixing, though a bare metal atom reaches a compound only through its pure solid, and one atomic layer of the earlier film can react in each cycle, or in the whole of a reactant's run by itself. Many windows rest on that depth. Si or B that nothing takes up stays adsorbed, so its dose limits itself by assumption. Bare foreign adatoms that are under 1e-20 a site name no solid, unless the face also holds islands of them, or bare carbon chains.", "crowding": "A fragment's binding weakens as in DFT's layers of it, or of one with the same two or more atoms other than H, and steeply beyond the densest, which a small cell can make too sharp for a large ligand. Any other, and NH3, is raised by the layer's spreading pressure times its van der Waals footprint, and if it's volatile by at most its binding. Any attraction in DFT's layers is left out, unless single atoms gather into islands. A gas with a calculated vapour pressure counts as volatile above 1e-4 Pa, a sharp switch that can itself start or stop the growth. Only this cycle's own layers lend their curves, so another cycle on this face may crowd the same fragment differently. A molecule that may lie on top of the layer takes almost no room, so one that evaporates slowly can pile up past a layer. A metal complex's saddle is raised as its reactants are, and any other by the mean of its two sides. There are no hydrogen bonds between unlike species, so NH3 and H2O are hindered too much. In 5678 of our rev-vdW-DF2 calculations of a fragment or a saddle in a layer of another, made after this rule was chosen, the mean rise was 0.52 eV, and 0.80 eV by this rule, whose mean error was 0.50 eV (77% of the rises' mean size). 40% of those layers were of O, CO, Cl or F, and 75% on pure metals. A full layer can jam, since a step's products need their whole size in it, which can give a false lack of growth. Growth can be very sensitive to those sizes: making one residue 7% smaller cut one cycle's a hundredfold, and giving fragments that differ only in H their own sizes, in place of one, moved some onsets by over 200 K, in several functionals alike. The model also assumes that H crowds only H, that bare metal atoms crowd only each other, that a co-reactant's own O, N, halogen, Si, B, Al or Zn species crowd only each other (but for O beside a halide or oxide precursor), and that all the rest crowd each other. In DFT's layers those groups do crowd each other. The assumption stands in for a real layer's defects and for reactions on top of it, so the groups' amounts can add up to more than a real face holds. One further run has a single group."}, "checks_against_measurements": ["This model missed our pass mark against published processes (70% of each outcome right, and temperatures within 50 K, better than guessing their median and 75% in order). So did an earlier version, whose cases guided its changes. It ran at its own doses, on flat faces, and is fitted to no case, but wasn't built blind to any. Growth counted, self-limited or not, at any temperature that the paper tried, unless one foreign solid stayed favoured. The figures are rev-vdW-DF2's. Its new cases are too few for a pass. Of 6 processes that grew the metal, it grew it in 3, but all of those are just old cases with one more dose. In 6 that grew an oxide or a nitride, it grew no metal, but nothing else either. For 7 precursors, its temperatures of decomposition were a mean 219 K from the published ones (42% of the absolute temperature; +162 K with its sign), or 120 K (23%; +40 K) if their carbon can become graphite, against 85 K for guessing their median. Many of the published ones are only upper bounds, and one is disputed. On the old cases, which are no test of the changes, it grew the metal in 19 of the 24 that did (RPBE in 4, and rev-vdW-DF2 in 2 if every adsorbate crowds every other), and wrongly in 3 of the 11 that didn't. It was off by 78 K (16%; +58 K) in 18 lowest reported temperatures of growth, against 47 K for guessing, and by 267 K (50%; +255 K) in 8 of decomposition, or 126 K (24%; +37 K) with graphite, against 86 K. Temperatures outside 50 to 650 °C count as those ends, and without graphite 9 of the 15 precursors didn't decompose below 650 °C. Most of the processes that grew the metal burn the ligands of Ru, Rh or Ir, and none confirms the model's growth from a chloride, or of a silicide or an aluminide.", "Against the tabulated enthalpies of 26 whole reactions of 12 precursors (halides, carbonyls and RuO₄), for each molecule of precursor, the mean absolute error was 1.57 eV (47% of the mean size) in rev-vdW-DF2, 1.59 (47%) in r²SCAN+rVV10, 1.94 (57%) in optB88-vdW and 1.76 (52%) in RPBE. Every one was too far uphill in every method, so the methods' spread doesn't show this error. VASP repeated three of them in all but RPBE, and was a further 0.05 to 0.36 eV uphill (2% to 13% of the error). In rev-vdW-DF2, 93 differences between them of over 0.3 eV (5.1 on average) were 15% off, and 95% had the right sign. So rev-vdW-DF2 missed our pass mark (0.5 eV and 15%). For 3 that burn two precursors' ligands, the mean absolute error was 5.53 eV (8.9% of the mean size) in rev-vdW-DF2, 4.46 (7.1%) in r²SCAN+rVV10, 5.67 (9.1%) in optB88-vdW and 4.88 (7.8%) in RPBE. So rev-vdW-DF2 missed our pass mark (the same).", "Against 15 barriers of small molecules on Ru, Rh, Ir and NiAl, derived from measurements (three are those of functionals that match molecular beams, one of them RPBE), the mean absolute error was 0.41 eV (46% of the mean size) in rev-vdW-DF2, 0.50 (55%) in r²SCAN+rVV10, 0.35 (39%) in optB88-vdW and 0.16 (18%) in RPBE. On average rev-vdW-DF2 put the 7 from the gas 0.56 eV (77%) too low, the 5 splittings on the surface 0.29 eV (31%) too low and the 3 recombinations 0.28 eV (22%) too high. In rev-vdW-DF2, 29 differences between them of over 0.2 eV (0.87 on average) were 58% off, and 86% had the right sign. So rev-vdW-DF2 missed our pass mark (0.2 eV and 25%, with differences under 50% off and 85% right in sign). RPBE met it. Trends between faces are barely tested. No measured case had a halogen, a precursor or a large ligand, or was on Mo or a silicide.", "Against 9 binding energies of H, O and small molecules on Ru, Rh and Ir, derived from measurements, the mean absolute error was 0.33 eV (29% of the mean size) in rev-vdW-DF2, 0.49 (43%) in r²SCAN+rVV10, 0.33 (29%) in optB88-vdW and 0.29 (25%) in RPBE. In rev-vdW-DF2, all of them were too strong. RPBE's error is mostly that of NH₃ and two alkanes, which it binds too weakly or not at all. In rev-vdW-DF2, 7 differences between them of over 0.2 eV (0.61 on average) were 25% off, and 100% had the right sign. So rev-vdW-DF2 missed our pass mark (0.2 eV and 25%, with differences under 50% off and 85% right in sign). Trends between faces are barely tested. No measured case had a halogen, a precursor or a large ligand, or was on Mo or a compound."], "this_network": {"fragments": 23, "steps": {"with a saddle": 30, "with an estimated top": 1, "dropped, since a fragment of theirs falls apart by itself": 1}, "layers": 7}, "how_steps_are_given": "Each functional's list is the reaction energy and the barrier (electronic, in eV), and log10 of the rate constant per second at 200, 300 and 400 °C. All are for the bare face, and count from reactants that lie apart, so crowding changes them. A rate is the constant times each reactant's coverage, and a landing's is for one site at its dose's pressure. The bonds and the prefactor are rev-vdW-DF2's, and the prefactor goes with the electronic barrier at 300 °C. The lists of fastest steps rank only scissions, chosen transfers and desorption, and not additions or most other reverse steps, which may be faster.", "cycle": {"simulation": "rev-vdW-DF2's at 100 °C", "outcome": "self-limited growth, off the film's composition; a dose converts or removes nearly all of the main solid within reach, so the amounts may depend on that assumed depth", "its last cycle's balance for each Ni atom, to two figures, without traces but with side reactions, which an endless supply of gas can make huge": "0.5 [NiCl2]2(g) + 3 SiH4(g) → 0.98 NiSi2(s) + 0.091 SiH2Cl2(g) + 0.78 SiCl2(g) + 0.1 SiH3Cl(g) + 5.7 H2(g)", "doubt": "For its gases to leave at 100 °C, the model's crowding has to weaken their binding: SiCl2's by at least 1.3 eV. On a real face they may stay, or react in another way.", "route": "One closed route along that cycle's net flows, for one unit of NiSi2. Others run beside it, so its net reaction needn't be the balance. On balance this route takes up no H2.", "net": {"reaction": "1/2 [NiCl2]2(g) + 3 SiH4(g) → NiSi2(s) + SiCl2(g) + 6 H2(g)", "electronic energy, and free energy at 200, 300 and 400 °C with each gas at 1 bar, in eV": {"rev-vdW-DF2": [-2.52, -4.42, -4.76, -5.13], "r²SCAN+rVV10": [-1.87, -3.76, -4.1, -4.47], "optB88-vdW": [-2.11, -4.01, -4.35, -4.72], "RPBE": [-1.67, -3.56, -3.91, -4.27]}, "agreement": "The functionals agree on the sign at 300 °C, where they differ by up to 0.85 eV, or 20% of its mean size.", "by_other_methods": {"about": "Enthalpy at 298 K, partly from measurement. The gases and the solid's free atoms are in each method, in Gaussians, with rev-vdW-DF2's vibrations. The atoms condense by their elements' measured enthalpies of sublimation (CRC Handbook, 2000), and a compound forms from its elements in rev-vdW-DF2. It has no spin–orbit coupling, whose lowering of a heavy atom would put deposition further downhill. No rate or simulation uses it. Against the tabulated enthalpies of 12 reductions of gaseous halides and oxides by H₂, the mean absolute error was 0.46 eV (20% of the mean size) in ωB97M-V, 0.55 (23%) in ωB97M(2) and 0.35 (15%) in CCSD(T). So ωB97M-V missed our pass mark (0.5 eV and 15%). On the 26 reactions by which the slabs' methods were checked, the mean absolute error was 0.72 eV (21% of the mean size) in ωB97M-V, 0.85 (25%) in ωB97M(2) and 0.32 (9.4%) in CCSD(T). On the 3 that burn ligands, the mean absolute error was 1.68 eV (2.7% of the mean size) in ωB97M-V, 1.68 (2.7%) in ωB97M(2) and 0.32 (2.1%) in CCSD(T) (on the 1 that gave a value). No scored case had Rh or Ir. The double hybrid ωB97M(2) can break down on Ni and Co complexes: it gives 4.0 eV for Ni(CO)4 → Ni + 4 CO, over twice CCSD(T)'s 1.9. No scored case had Co.", "enthalpy_at_25_°C_eV": {"ωB97M-V": -2.06, "ωB97M(2)": -1.82}}}, "doses": [{"dose": "NiCl2", "sum": "NiSi2(s) + 1/2 [NiCl2]2(g) → Ni2Si(s) + SiCl2(g)", "steps": [{"step": "[NiCl2]2(g) → 2 NiCl2*", "times": "1/2", "rev-vdW-DF2": [-6.69, 0.0, 3.5, 2.4, 1.1], "r²SCAN+rVV10": [0.0], "optB88-vdW": [-6.52, 0.0, 3.4, 2.2, 0.9], "RPBE": [-4.82, 0.0, 0.0, -1.1, -2.0]}, {"step": "SiCl2* → SiCl2(g)", "rev-vdW-DF2": [-10.8, -5.9, -2.6], "r²SCAN+rVV10": [3.21, 3.21, -16.2, -10.5, -6.4], "optB88-vdW": [2.56, 2.56, -9.3, -4.7, -1.5], "RPBE": [1.88, 1.88, -2.0, 1.3], "log10_prefactor": 17.8}, {"step": "NiSi2(s) → NiSi(s) + Si*", "times": "2", "reaction_energy_eV": {"rev-vdW-DF2": -0.44, "r²SCAN+rVV10": -0.28, "optB88-vdW": -0.45, "RPBE": -0.49}}, {"step": "2 NiSi(s) → Ni2Si(s) + Si*", "reaction_energy_eV": {"rev-vdW-DF2": -0.07, "r²SCAN+rVV10": -0.05, "optB88-vdW": -0.05, "RPBE": -0.2}}, {"step": "NiCl2* + Si* → NiCl* + SiCl*", "note": "Its top is the highest of several saddles.", "rev-vdW-DF2": [0.03, 0.25, 10.1, 10.5, 10.9], "r²SCAN+rVV10": [0.01, 0.23, 10.2, 10.6, 10.9], "optB88-vdW": [0.05, 0.25, 10.0, 10.5, 10.8], "RPBE": [-0.15, 0.32, 9.3, 9.9, 10.3], "bonds_at_the_saddle": "Ni–Cl 2.33 Å, Cl–Si 2.99 Å", "log10_prefactor": 12.7}, {"step": "NiCl* → Ni* + Cl*", "rev-vdW-DF2": [0.12, 0.25, 9.9, 10.3, 10.7], "r²SCAN+rVV10": [0.23, 0.35, 8.9, 9.5, 10.0], "optB88-vdW": [0.05, 0.2, 10.4, 10.8, 11.1], "RPBE": [0.07, 0.21, 10.3, 10.7, 11.0], "bonds_at_the_saddle": "Ni–Cl 3.02 Å", "log10_prefactor": 12.6}, {"step": "SiCl* + Cl* → SiCl2*", "rev-vdW-DF2": [0.13, 0.24, 9.9, 10.3, 10.6], "r²SCAN+rVV10": [0.01, 0.18, 10.5, 10.8, 11.1], "optB88-vdW": [0.16, 0.25, 9.8, 10.2, 10.5], "RPBE": [0.35, 0.44, 7.7, 8.5, 9.1], "bonds_at_the_saddle": "Si–Cl 2.75 Å", "log10_prefactor": 12.4}, {"step": "Ni* → Ni(s)", "reaction_energy_eV": {"rev-vdW-DF2": -0.06, "r²SCAN+rVV10": -0.2, "optB88-vdW": -0.02, "RPBE": 0.08}}, {"step": "1/2 Ni(s) + Si* → 1/2 NiSi2(s)", "times": "2", "reaction_energy_eV": {"rev-vdW-DF2": -0.05, "r²SCAN+rVV10": -0.16, "optB88-vdW": -0.03, "RPBE": 0.04}}]}, {"dose": "SiH4", "sum": "Ni2Si(s) + 3 SiH4(g) → 2 NiSi2(s) + 6 H2(g)", "steps": [{"step": "SiH4(g) → SiH4*", "times": "3", "rev-vdW-DF2": [-1.7, 0.0, 5.2, 5.1, 5.1], "r²SCAN+rVV10": [-2.01, 0.0, 5.2, 5.1, 5.1], "optB88-vdW": [-1.55, 0.0, 5.2, 5.1, 5.1], "RPBE": [-1.1, 0.0, 5.2, 5.1, 5.1]}, {"step": "SiH4* → SiH3* + H*", "times": "3", "rev-vdW-DF2": [-0.44, 0.1, 12.1, 12.2, 12.3], "r²SCAN+rVV10": [-0.53, 0.15, 11.6, 11.8, 12.0], "optB88-vdW": [-0.3, 0.09, 12.2, 12.3, 12.4], "RPBE": [-0.38, 0.02, 13.0, 13.0, 13.0], "bonds_at_the_saddle": "Si–H 2.10 Å", "log10_prefactor": 13.1}, {"step": "SiH3* → SiH2* + H*", "times": "3", "rev-vdW-DF2": [0.37, 0.37, 9.9, 10.5, 11.0], "r²SCAN+rVV10": [0.43, 0.43, 9.4, 10.1, 10.7], "optB88-vdW": [0.39, 0.41, 9.6, 10.3, 10.8], "RPBE": [0.35, 0.37, 9.9, 10.5, 11.0], "bonds_at_the_saddle": "Si–H 2.37 Å", "log10_prefactor": 13.8}, {"step": "SiH2* → SiH* + H*", "times": "3", "rev-vdW-DF2": [0.03, 0.34, 10.3, 10.8, 11.2], "r²SCAN+rVV10": [0.02, 0.41, 9.5, 10.2, 10.7], "optB88-vdW": [0.06, 0.37, 9.9, 10.5, 10.9], "RPBE": [-0.06, 0.3, 10.6, 11.1, 11.5], "bonds_at_the_saddle": "Si–H 2.30 Å", "log10_prefactor": 13.8}, {"step": "SiH* → Si* + H*", "times": "3", "rev-vdW-DF2": [-0.02, 0.22, 11.4, 11.7, 12.0], "r²SCAN+rVV10": [0.17, 0.29, 10.7, 11.1, 11.5], "optB88-vdW": [0.01, 0.29, 10.7, 11.2, 11.5], "RPBE": [-0.05, 0.37, 9.9, 10.5, 10.9], "bonds_at_the_saddle": "Si–H 1.91 Å", "log10_prefactor": 13.7}, {"step": "1/3 Ni2Si(s) + Si* → 2/3 NiSi2(s)", "times": "3", "reaction_energy_eV": {"rev-vdW-DF2": 0.32, "r²SCAN+rVV10": 0.2, "optB88-vdW": 0.32, "RPBE": 0.39}}, {"step": "2 H* → H2*", "times": "6", "rev-vdW-DF2": [-0.04, 0.4, 9.3, 10.1, 10.7], "r²SCAN+rVV10": [-0.05, 0.37, 9.7, 10.4, 10.9], "optB88-vdW": [-0.09, 0.4, 9.4, 10.2, 10.7], "RPBE": [-0.01, 0.47, 8.7, 9.6, 10.2], "bonds_at_the_saddle": "H–H 1.59 Å", "log10_prefactor": 13.7}, {"step": "H2* → H2(g)", "times": "6", "rev-vdW-DF2": [0.58, 0.58, 9.0, 9.9, 10.6], "r²SCAN+rVV10": [0.73, 0.73, 7.4, 8.6, 9.5], "optB88-vdW": [0.52, 0.52, 9.7, 10.5, 11.1], "RPBE": [0.37, 0.37, 11.2, 11.7, 12.1], "log10_prefactor": 15.0}]}]}, "competing_reactions": {"fastest_steps_of_each_reactant_and_ligand": {"NiCl2*": [{"step": "NiCl2* → NiCl* + Cl*", "rev-vdW-DF2": [-0.18, 0.22, 10.5, 10.9, 11.2], "r²SCAN+rVV10": [-0.25, 0.22, 10.4, 10.8, 11.1], "optB88-vdW": [-0.13, 0.24, 10.2, 10.7, 11.0], "RPBE": [-0.12, 0.22, 10.4, 10.8, 11.1], "bonds_at_the_saddle": "Ni–Cl 2.87 Å", "log10_prefactor": 12.8}, {"step": "NiCl2* + Si* → NiCl* + SiCl*", "values": "as above"}, {"step": "NiCl2* + SiH3* → NiCl* + SiH3Cl*", "note": "In DFT further bonds parted beyond its top.", "rev-vdW-DF2": [0.38, 1.07, 1.6, 3.7, 5.1], "r²SCAN+rVV10": [0.45, 1.25, -0.3, 2.0, 3.7], "optB88-vdW": [0.33, 0.92, 3.2, 5.0, 6.2], "RPBE": [0.31, 0.96, 4.6, 5.9], "bonds_at_the_saddle": "Ni–Cl 2.94 Å, Cl–Si 2.52 Å", "log10_prefactor": 13.0}, {"step": "NiCl2* → NiCl2(g)", "rev-vdW-DF2": [3.88, 3.88, -23.6, -16.5, -11.6], "r²SCAN+rVV10": [3.69, 3.69, -21.6, -14.9, -10.2], "optB88-vdW": [3.79, 3.79, -22.5, -15.7, -10.9], "RPBE": [2.74, 2.74, -11.5, -6.5, -3.1], "log10_prefactor": 17.6}], "SiH4*": [{"step": "SiH4* → SiH3* + H*", "values": "as above"}, {"step": "SiH4* + Cl* → SiH3* + HCl*", "rev-vdW-DF2": [0.63, 1.02, 2.9, 4.7, 6.0], "r²SCAN+rVV10": [0.63, 1.17, 1.3, 3.3, 4.8], "optB88-vdW": [0.73, 1.04, 4.5, 5.8], "RPBE": [0.56, 1.01, 3.0, 4.8, 6.0], "bonds_at_the_saddle": "Si–H 3.00 Å, H–Cl 1.44 Å", "log10_prefactor": 13.6}, {"step": "SiH4* → SiH4(g)", "rev-vdW-DF2": [1.7, 1.7, -2.0, 1.0, 3.2], "r²SCAN+rVV10": [2.01, 2.01, -5.3, -1.7, 0.8], "optB88-vdW": [1.55, 1.55, -0.4, 2.4, 4.3], "RPBE": [1.1, 1.1, 4.4, 6.3, 7.6], "log10_prefactor": 16.0}], "H2*": [{"step": "H2* → 2 H*", "rev-vdW-DF2": [0.04, 0.44, 9.3, 10.0, 10.5], "r²SCAN+rVV10": [0.05, 0.41, 9.6, 10.2, 10.7], "optB88-vdW": [0.09, 0.48, 8.9, 9.6, 10.2], "RPBE": [0.01, 0.48, 8.9, 9.7, 10.2], "bonds_at_the_saddle": "H–H 1.59 Å", "log10_prefactor": 13.9}, {"step": "H2* → H2(g)", "values": "as above"}, {"step": "H2* + Cl* → HCl* + H*", "note": "Its top isn't a converged saddle, but is held where a learned potential's was.", "rev-vdW-DF2": [1.11, 1.12, 2.2, 4.1, 5.4], "r²SCAN+rVV10": [1.2, 1.24, 1.0, 3.1, 4.6], "optB88-vdW": [1.12, 1.16, 1.8, 3.8, 5.1], "RPBE": [0.95, 1.06, 2.9, 4.6, 5.9], "log10_prefactor": 14.0}]}, "the_precursor_alone": {"about": "One dose and purge of the precursor on the clean face at 400 °C, in rev-vdW-DF2's simulation.", "gases_given_off_less_taken_up_per_nm2": {"NiCl2(g)": -29, "Cl2(g)": 16, "SiCl4(g)": 5.0, "[NiCl2]2(g)": -0.12}, "left_on_each_nm2": {"Ni*": 3.8, "NiCl2*": 3.4, "Cl*": 0.57, "NiCl*": 0.13}, "doubt": "For its gases to leave at 400 °C, the model's crowding has to weaken their binding: Cl2's by at least 2.0 eV. On a real face they may stay, or react in another way.", "one_of_its_routes": "NiCl2(g) → Ni(s) + Cl2(g)", "steps": [{"step": "NiCl2(g) → NiCl2*", "rev-vdW-DF2": [-3.88, 0.0, 3.4, 3.8, 3.8], "r²SCAN+rVV10": [-3.69, 0.0, 3.2, 3.8, 3.8], "optB88-vdW": [-3.79, 0.0, 3.5, 3.8, 3.8], "RPBE": [-2.74, 0.0, 3.9, 3.8, 3.8]}, {"step": "NiCl2* → NiCl* + Cl*", "values": "as above"}, {"step": "NiCl* → Ni* + Cl*", "values": "as above"}, {"step": "2 Cl* → Cl2(g)", "note": "No minimum was found for Cl2*, whose pieces stand for it.", "rev-vdW-DF2": [4.29, 4.29, -29.4, -21.6, -16.1], "r²SCAN+rVV10": [4.76, 4.76, -34.3, -25.7, -19.6], "optB88-vdW": [4.29, 4.29, -29.3, -21.5, -16.0], "RPBE": [3.57, 3.57, -21.7, -15.2, -10.7], "log10_prefactor": 16.2}, {"step": "Ni* → Ni(s)", "values": "as above"}]}, "by_thermodynamics": {"about": "Each reactant's most favourable overall reaction by itself or with the film, whatever its rate, among the calculated solids and this network's gases, by rev-vdW-DF2's free energy at 300 °C.", "NiCl2": {"reaction": "55/14 Ni2Si(s) + NiCl2(g) → 2/7 Ni31Si12(s) + 1/2 SiCl4(g)", "electronic energy, and free energy at 200, 300 and 400 °C with each gas at 1 bar, in eV": {"rev-vdW-DF2": [-2.46, -1.95, -1.85, -1.75], "r²SCAN+rVV10": [-2.12, -1.62, -1.51, -1.41], "optB88-vdW": [-2.48, -1.97, -1.86, -1.76], "RPBE": [-1.92, -1.41, -1.31, -1.21]}, "agreement": "The functionals agree on the sign at 300 °C, where they differ by up to 0.55 eV, or 34% of its mean size."}, "SiH4": {"reaction": "Ni2Si(s) + SiH4(g) → 2 NiSi(s) + 2 H2(g)", "electronic energy, and free energy at 200, 300 and 400 °C with each gas at 1 bar, in eV": {"rev-vdW-DF2": [-0.6, -1.09, -1.18, -1.27], "r²SCAN+rVV10": [-0.51, -1.0, -1.09, -1.19], "optB88-vdW": [-0.48, -0.97, -1.06, -1.16], "RPBE": [-0.32, -0.81, -0.9, -0.99]}, "agreement": "The functionals agree on the sign at 300 °C, where they differ by up to 0.28 eV, or 26% of its mean size."}, "H2": "none"}, "decomposition_in_the_gas": {"method": "Single points in Gaussian bases in our DFT code, on PBE0-D3(BJ) structures, for the single steps that a search with the learned potential OrbMol-v2 found likeliest. Saddles have transition-state theory's rates, and bonds that break without one a ceiling, from rejoining at every collision. The rates are for 10 Pa of the vapour in 100 Pa of N2, and are forward ones alone, so less is lost where the products rejoin. Surfaces, chains and routes of several steps aren't counted, and can be far faster. Against 5 measured rates of silanes' and aluminium alkyls' eliminations at high pressure, the rates were off by a mean factor of 18.1 in ωB97M-V, 19.8 in PBE0-D3(BJ) and 86.0 in r²SCAN-D4. As free-energy barriers, in ωB97M-V, 8 differences between them of over 0.2 eV (0.68 on average) were 29% off, and 100% had the right sign. So ωB97M-V missed our pass mark (tenfold, with differences under 50% off and 85% right in sign). No transition metal's rate was checked, nor the slowing at low pressure. These rates aren't in the simulation.", "NiCl2": {"fastest_at_400_°C": "NiCl2 → NiCl + Cl", "doubts": ["These are the rates of the route through single NiCl2 alone, and neither the vapour's rate nor a ceiling on it: at 300 °C it's mostly oligomers, which may decompose far faster by themselves."], "log10 of the calculated channels' forward rate per second at 200, 300 and 400 °C": {"ωB97M-V": [-29.8, -21.9, -16.8], "PBE0-D3(BJ)": [-31.4, -23.2, -17.9], "r²SCAN-D4": [-35.1, -26.2, -20.6], "ωB97M(2)": [-28.6, -20.9, -16.0], "CCSD(T)": [-32.5, -24.1, -18.7]}, "notes_on_the_results": {"doubts": ["The splitting of Ni2Cl4 isn't counted as decomposition. In ωB97M-V, under 0.1% of the formula units in 10 Pa are single NiCl2 at 100 °C, and 96.7% at 400 °C. The total lacks their reactions with each other, and the oligomers' own channels."]}}, "SiH4": {"fastest_at_400_°C": "SiH4 → SiH2 + H2", "doubts": ["This molecule is one of the check's. At 837 °C and high pressure, ωB97M-V's rate for single molecules is 7.4 times too slow."], "log10 of the calculated channels' forward rate per second at 200, 300 and 400 °C": {"ωB97M-V": [-13.9, -9.4, -6.3], "PBE0-D3(BJ)": [-14.8, -10.2, -6.9], "r²SCAN-D4": [-15.2, -10.5, -7.2], "ωB97M(2)": [-14.9, -10.2, -7.0], "CCSD(T)": [-14.4, -9.8, -6.7]}}, "H2": {"fastest_at_400_°C": "H2 → 2 H", "log10 of a ceiling on the calculated channels' forward rate per second at 200, 300 and 400 °C": {"ωB97M-V": [-39.8, -31.6, -25.8], "PBE0-D3(BJ)": [-38.0, -30.1, -24.5], "r²SCAN-D4": [-39.4, -31.3, -25.6], "ωB97M(2)": [-39.8, -31.6, -25.8], "CCSD(T)": [-40.2, -31.9, -26.1]}}}}, "simulated_growth": {"about": "Simulated every 25 °C. Growth is the metal's atoms a nm² in the last cycle, and counts from 0.15. It's unlimited, as in chemical vapour deposition, if it's over 30 or if a dose of the precursor by itself still deposits over a quarter as much after 200 to 1,900 s of it, on the shared steps, which lack any traps or routes that this cycle's add. That deposit may then still be changing, by tenfold or more. What one reactant deposits otherwise is named at about that share, and etching is a net loss of the metal. Such rates assume an endless supply of gas. Self-limited growth needn't be saturated, since the cycle may clear the residues that stop a reactant by itself. A window is where growth is self-limited, the metal's share of the deposit is within 9 at.% of the film's, the precursor doesn't go on depositing with its residues, and no foreign solid is named. One is named only if it's favoured at the end of every dose (in unlimited growth, of the precursor's), among the elements and the incomplete set of compounds, nearly all binary, that were calculated. The face also has to hold over one atom a nm² of each of its foreign elements, even if only in whole ligands, so a solid may be favoured within a window too. Of several, the one that gains most for each of its atoms is named, though another may be more stable. All four functionals put every checked deposition from a halide, a carbonyl or RuO4 too far uphill, by about half of its enthalpy's mean size, so a lack of growth, or etching, may be false even where they agree.", "doubt": "For this halide the functionals may err downhill. rev-vdW-DF2's enthalpy of NiCl2(g) → Ni(s) + Cl2(g) at 25 °C is 0.29 eV, 63% under CCSD(T)'s 0.78 (which uses the metal's measured sublimation), and optB88-vdW's is near it. So their growth, above all by the precursor alone, may be false or begin too cold. Any metal from the precursor by itself grows at this compound face's rates, though it would soon cover the face, so such growth may be false. In rev-vdW-DF2 NiCl2's dose is over 10,000 times its vapour pressure at 50 to 275 °C, so it would probably just condense there. The model doesn't let it, so any growth there may be false. Growth counts as self-limited at 450 to 650 °C in RPBE, though it's unlimited at a lower temperature. Only thresholds tell the two apart, so it may still rise in step with the dose. In rev-vdW-DF2 at 50 to 400 °C a dose converts or removes nearly all of the main solid in the one layer within reach, so with a deeper reach it might go on. Near or below the simulated amounts of Si*, DFT's layers rebuild the face or react, so their saturation is unsure, and a real face may go on reacting.", "rev-vdW-DF2": {"outcomes": {"50 to 125 °C": "self-limited growth, off the film's composition; a dose converts or removes nearly all of the main solid within reach, so the amounts may depend on that assumed depth", "150 to 300 °C": "unlimited growth, off the film's composition, with solid NiCl2 favoured; a dose converts or removes nearly all of the main solid within reach, so the amounts may depend on that assumed depth", "325 to 650 °C": "unlimited growth, off the film's composition; a dose converts or removes nearly all of the main solid within reach, so the amounts may depend on that assumed depth"}, "°C": [100, 150, 200, 250, 300, 350, 400], "Ni in a cycle": [16, 30, 32, 35, 55, 58, 62], "Si in a cycle": [31, 60, 64, 70, 110, 120, 120], "Ni from the precursor alone": [0, 0.089, 0.76, 3.0, 6.7, 11, 16]}, "r²SCAN+rVV10": {"outcomes": {"50 to 200 °C": "self-limited growth, off the film's composition; a dose converts or removes nearly all of the main solid within reach, so the amounts may depend on that assumed depth", "225 to 300 °C": "unlimited growth, off the film's composition, with solid NiCl2 favoured; a dose converts or removes nearly all of the main solid within reach, so the amounts may depend on that assumed depth", "325 to 650 °C": "unlimited growth, off the film's composition; a dose converts or removes nearly all of the main solid within reach, so the amounts may depend on that assumed depth"}, "°C": [100, 150, 200, 250, 300, 350, 400], "Ni in a cycle": [23, 27, 29, 32, 51, 54, 53], "Si in a cycle": [46, 55, 58, 65, 100, 110, 100], "Ni from the precursor alone": [0, 0, 0.02, 0, 0, 0, 0]}, "optB88-vdW": {"outcomes": {"50 to 175 °C": "self-limited growth, off the film's composition; a dose converts or removes nearly all of the main solid within reach, so the amounts may depend on that assumed depth", "200 to 300 °C": "unlimited growth, off the film's composition, with solid NiCl2 favoured; a dose converts or removes nearly all of the main solid within reach, so the amounts may depend on that assumed depth", "325 to 650 °C": "unlimited growth, off the film's composition; a dose converts or removes nearly all of the main solid within reach, so the amounts may depend on that assumed depth"}, "°C": [100, 150, 200, 250, 300, 350, 400], "Ni in a cycle": [19, 29, 30, 43, 47, 47, 47], "Si in a cycle": [37, 59, 60, 86, 93, 93, 94], "Ni from the precursor alone": [0, 0.03, 0.068, 0.3, 0.74, 2.4]}, "RPBE": {"outcomes": {"50 to 300 °C": "self-limited growth, off the film's composition; a dose converts or removes nearly all of the main solid within reach, so the amounts may depend on that assumed depth", "325 to 425 °C": "unlimited growth, off the film's composition; a dose converts or removes nearly all of the main solid within reach, so the amounts may depend on that assumed depth", "450 to 650 °C": "self-limited growth, off the film's composition; a dose converts or removes nearly all of the main solid within reach, so the amounts may depend on that assumed depth"}, "°C": [100, 150, 200, 250, 300, 350, 400], "Ni in a cycle": [22, 24, 25, 25, 29, 40, 34], "Si in a cycle": [43, 47, 50, 50, 58, 81, 69], "Ni from the precursor alone": [0, 0, 0, 0, 0, 0, 0]}, "rev-vdW-DF2, if every adsorbate crowds every other": {"50 to 150 °C": "no growth of Ni2Si, with solid NiCl2 favoured", "175 °C": "unlimited growth, off the film's composition, with solid NiCl2 favoured", "200 to 250 °C": "self-limited growth, off the film's composition; a dose converts or removes nearly all of the main solid within reach, so the amounts may depend on that assumed depth", "275 to 300 °C": "unlimited growth, off the film's composition, with solid NiCl2 favoured; a dose converts or removes nearly all of the main solid within reach, so the amounts may depend on that assumed depth", "325 to 650 °C": "unlimited growth, off the film's composition; a dose converts or removes nearly all of the main solid within reach, so the amounts may depend on that assumed depth"}, "rev-vdW-DF2, if a metal atom can join or leave the film with one halogen, as at a kink": {"50 to 125 °C": "self-limited growth, off the film's composition; a dose converts or removes nearly all of the main solid within reach, so the amounts may depend on that assumed depth", "150 to 300 °C": "unlimited growth, off the film's composition, with solid NiCl2 favoured; a dose converts or removes nearly all of the main solid within reach, so the amounts may depend on that assumed depth", "325 to 650 °C": "unlimited growth, off the film's composition; a dose converts or removes nearly all of the main solid within reach, so the amounts may depend on that assumed depth"}}, "one_simulated_cycle": {"about": "Cycle 5 of rev-vdW-DF2's simulation at 100 °C, on each nm². Only the largest amounts are given.", "doses": [{"dose": "NiCl2", "gases_given_off_less_taken_up": {"SiCl2(g)": 8.9, "[NiCl2]2(g)": -7.8, "SiCl4(g)": 0.3, "NiCl2(g)": 0.011}, "left_after_its_purge": {"Cl*": 7.0, "SiCl3*": 2.1, "SiCl2*": 0.98, "SiCl*": 0.79}, "change_in_solids": {"Ni2Si(s)": 10, "NiSi2(s)": -4.9, "NiSi(s)": -0.078}}, {"dose": "SiH4", "gases_given_off_less_taken_up": {"H2(g)": 92, "SiH4(g)": -47, "SiCl2(g)": 3.2, "SiH2Cl2(g)": 0.69, "SiHCl3(g)": 0.38}, "left_after_its_purge": {"Si*": 15, "Cl*": 7.1}, "change_in_solids": {"NiSi2(s)": 21, "Ni2Si(s)": -10}}, {"dose": "H2", "gases_given_off_less_taken_up": {"H2(g)": -3.1, "SiH3Cl(g)": 1.6, "SiH2Cl2(g)": 0.72, "HCl(g)": 0.097}, "left_after_its_purge": {"Si*": 13, "Cl*": 3.5, "SiCl*": 0.56}, "change_in_solids": {"NiSi2(s)": -0.34, "NiSi(s)": 0.34}}]}, "simulated_window_up_to_400_°C": {"rev-vdW-DF2": "none", "r²SCAN+rVV10": "none", "optB88-vdW": "none", "RPBE": "none", "agreement": "No functional has one.", "rev-vdW-DF2, if every adsorbate crowds every other": "none", "rev-vdW-DF2, if a metal atom can join or leave the film with one halogen, as at a kink": "none", "self-limited growth, without the window's other conditions": {"rev-vdW-DF2": "50 to 125 °C", "r²SCAN+rVV10": "50 to 200 °C", "optB88-vdW": "50 to 175 °C", "RPBE": "50 to 300 °C"}}}